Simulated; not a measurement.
{"formula": "SrCaF4", "space_group": "P4/mmm", "property": "Bader charges", "method": {"name": "r²SCAN, with Bader's analysis of the density", "program": "our DFT code", "known_error": "In our tests on over 100 crystals, our DFT code's and VASP's mean charges of an element differed by 0.01 e in the median, and by about 0.3 e at most, in perchlorates, where our DFT code's match a calculation with all the electrons."}, "notes": ["A Bader charge is not an oxidation state: in a salt it's usually smaller, and in an alloy it also counts how the atoms share the space.", "Our own script averages the atoms' charges, and gives any maximum of the density on a bond between two like atoms of a non-metal or metalloid to those atoms.", "The remaining notes are on the crystal's structure and ground state.", "The gap of a halide in r²SCAN is typically 25 to 35% too narrow, by our tests."], "structure": {"cell": {"a": 3.964, "c": 5.647}, "sites": [["Sr", "1a", 0, 0, 0], ["Ca", "1d", 0.5, 0.5, 0.5], ["F", "4i", 0, 0.5, 0.2626]], "relaxed_in": "r²SCAN", "starting_structure": "a calculated one from the Open Quantum Materials Database"}, "values": {"mean_charges_e": {"Sr": 1.71, "Ca": 1.71, "F": -0.85}, "mean_basin_volumes_Å3": {"Sr": 15.9, "Ca": 11.7, "F": 15.2}}, "ground_state": {"method": "r²SCAN", "program": "our DFT code", "energy_above_hull_meV_per_atom": 16, "magnetic_order": "none"}, "run_times": {"this_property": ["Our DFT code, r²SCAN single point with Bader charges (6 atoms, 490 k-points): 6 s on 4 vCPUs (AMD EPYC)."]}}